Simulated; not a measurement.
{"formula": "ZrIr2Pd", "space_group": "P4/mmm", "property": "Mössbauer parameters", "of": {"nucleus": "193Ir"}, "method": {"name": "r²SCAN", "program": "dft", "known_error": "These runs use's own PAW data, which differ from the ground state's."}, "notes": ["Spin–orbit coupling is left out, which can move the gradients at and beside Ir. In our tests it moved some heavy elements' by next to nothing, and Bi's in Bi₂Se₃ by over half."], "values": {"sites": {"Ir": {"isomer_shift_mm_per_s": 0.58, "quadrupole_splitting_mm_per_s": 1.38, "Vzz_1e21_V_per_m2": 8.53, "asymmetry": 0.55, "Vzz_axis": "along c"}}}, "structure": {"cell": {"a": 3.993, "c": 3.914}, "sites": [["Zr", "1a", 0, 0, 0], ["Ir", "2e", 0, 0.5, 0.5], ["Pd", "1c", 0.5, 0.5, 0]], "relaxed_in": "r²SCAN", "starting_structure": "a calculated one from the Alexandria database"}, "ground_state": {"method": "r²SCAN", "program": "dft", "energy_above_hull_meV_per_atom": 88, "magnetic_order": "none"}, "notes_on_the_results": {"notes": ["The parameters are for atoms at rest. Velocities are for the γ ray of 73 keV. The splitting has the sign of eQVzz, for the ground level's tabulated quadrupole moment Q of +751 mb (Stone, IAEA, INDC(NDS)-0833, 2021).", "By Löwdin's projections in the DFT code, Ir's d orbitals hold 7.98 electrons, and dxy + dx²−y² − (dxz + dyz)/2 − dz² is −0.09, with z along the axis of Vzz. These counts move charge from anions to cations, so they compare only between sites with like neighbours, and to about 0.03 electron. A positive imbalance makes Vzz more positive, but uneven p orbitals, which aren't counted, often outweigh it.", "The isomer shift is against Ir metal, from the density at the nucleus by a straight line that is fitted to the measured shifts of 7 sites. So few sites make the known error itself unsure, and five of them are complex ions, which we calculated in salts of our own choice."]}, "run_times": {"this_property": ["r²SCAN single point with electric field gradients (4 atoms, 15,680 k-points): 2.9 min on 4 vCPUs (Intel Xeon).", "r²SCAN single point with electric field gradients on a coarser k-mesh as a check (4 atoms, 6,300 k-points): 58 s on 4 vCPUs (Intel Xeon).", "r²SCAN single point (4 atoms, 3,380 k-points): 26 s on 4 vCPUs (Intel Xeon).", "Together these used 17 vCPU-minutes."]}}